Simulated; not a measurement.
{"formula": "ThC2", "space_group": "C2/c", "property": "relaxed structure and ground state", "method": {"name": "BEEF-vdW", "program": "VASP 6.6.1", "in_general": "The crystal is relaxed with density functional theory in VASP, a plane-wave PAW code, using BEEF-vdW, a nonlocal van der Waals functional that was trained on molecules, solids and surfaces, with spin. DFT starts from a learned potential's guess (PET-MAD or PET-OMat) where that lies near the starting structure, and from the starting structure too where the guess goes far. A few collinear magnetic orders are tried wherever a moment survives, and the relaxation keeps the starting symmetry unless such an order lowers it. All this is at 0 K, for perfectly ordered crystals, without zero-point energy, spin–orbit coupling or a Hubbard U. VASP gives the energies, forces and stresses, and our own optimiser moves the atoms and the cell, with the stress corrected for the finite cutoff."}, "notes": ["Thorium has no stable isotope, so this crystal is radioactive."], "structure": {"cell": {"a": 6.761, "b": 4.267, "c": 6.742, "beta": 103.53}, "sites": [["Th", "4e", 0, 0.2105, 0.25], ["C", "8f", 0.1989, 0.3676, 0.9472]], "relaxed_in": "BEEF-vdW", "starting_structure": "a calculated one from the Materials Project", "before_relaxation": {"space_group": "C2/c", "cell": {"a": 6.728, "b": 4.269, "c": 6.728, "beta": 103.74}, "sites": [["Th", "4e", 0, 0.2111, 0.25], ["C", "8f", 0.1994, 0.3677, 0.9469]]}}, "values": {"volume_Å3_per_atom": 15.76, "density_g_per_cm3": 8.99, "formation_energy_eV_per_atom": -0.305, "band_gap_eV": 0.0, "magnetic_order": "none"}, "notes_on_the_results": {"notes": ["Relaxed ThC₂: space group C2/c, 6 atoms in the primitive cell, 15.76 Å³ per atom, 8.99 g/cm³", "Neighbours: Th has 10 C at 2.45 to 2.97 Å and 6 Th (2 at 3.82 and 4 at 4.00 Å). C has 1 C at 1.33 Å and 5 Th at 2.45 to 2.97 Å.", "Formation energy: −0.305 eV per atom, from fcc Th (space group Fm-3m) and graphite (space group P6_3/mmc).", "Magnetism: no moments. No lower state came from starting with parallel spins.", "Band gap (BEEF-vdW): none, so it is a metal. The density of states at the Fermi level, averaged over about 0.1 eV, is 0.39 per eV per atom."]}, "run_times": {"this_calculation": ["VASP, BEEF-vdW single point, 4 runs (6 atoms): from 32 s (63 k-points, spin-polarised, light settings) to 88 s (500 k-points) on 16 vCPUs (AMD EPYC), summing to 4.1 min.", "The learned potential PET-OMat, finite-difference Hessian to precondition DFT's relaxation, 2 runs (6 atoms): 8 to 9 s each on 4 vCPUs (Intel Xeon).", "VASP, BEEF-vdW relaxation, 2 runs (6 atoms): 3.2 min (500 k-points, 3 steps) and 3.4 min (240 k-points, 5 steps) on 16 vCPUs.", "VASP, BEEF-vdW single point with band energies (6 atoms, 500 k-points, bands at 356 k-points): 1.8 min on 16 vCPUs (Intel Xeon).", "Together these used 3.4 vCPU-hours."]}}